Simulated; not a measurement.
{"material": "amorphous Si₆₅B₂₅Mg₁₀ oxynitride with 59% N", "family": "silicate glasses and oxynitrides", "design": {"base": "Si", "second": "Mg", "second_percent": 10, "third": "B", "third_percent": 25, "fourth": null, "fourth_percent": 0, "nitrogen": 59}, "nominal_atomic_percent": {"B": 10.55, "Mg": 4.22, "N": 34.11, "O": 23.71, "Si": 27.42}, "method": "One cell of this glass, which learned potentials quenched from the melt and DFT then relaxed. One cell's values scatter about the glass's. Springs kept the hot anions from pairing. So fast a quench leaves more disorder than a real glass has, and the composition may really crystallise or unmix. VASP then calculated the cells in r²SCAN+rVV10 at one k-point, without spin. A cell counts as relaxed if no force is over 0.15 eV/Å. A learned potential proposes how the ions follow a strain or a field, and directions in which it slides are pinned. That can leave one cell's modulus a fifth too high. The moduli are Voigt's averages, an upper bound. Neighbours are counted within 1.32 times the cation's usual distance to its three nearest anions, and their means are over the cations. The mean bond length averages each kind of bond's median. The formation energy is from the elements' crystals and molecules, whose runs had their own cutoff and k-meshes, with no correction. The electrons' responses are plain r²SCAN's. The spectrum is of independent electrons on a finer mesh, with the empty bands raised by HSE06's shift. Tauc's line is fitted where α is 30,000 to 200,000 per cm, and no gap is given where it ends well below the cells' lowest transitions. The index is at 633 nm, from ε∞ in a finite field, with that spectrum's dispersion.", "check_against_measurements": {"summary": "Against measurements on dense films and bulk glasses of oxides and oxynitrides, this method's mean error, and its root-mean-square error in a change, were: density 1% low and 5% (45 cases); Young's modulus 18% low and 21% (29 cases); index 1% high and 3% (34 cases); dielectric constant κ 3% low and 37% (76 cases); Tauc gap 13% low and 23% (31 cases, and 1 with no value). Over amorphous materials of all sorts, they were 1% high and 2% for 50 bond lengths, and 1% high and 13% for 53 coordination numbers. No formation energy or thermal conductivity was compared.", "properties": {"density": {"bar": "met", "least_change_taken_as_resolved": "12%"}, "Young's modulus": {"bar": "missed, with an error in a change of 21% (23% among films), against a bar of 11% and 64% for predicting no change", "least_change_taken_as_resolved": "26%"}, "refractive index": {"bar": "missed, with an error in a change of 4.1% among films, against a bar of 3.5% and 19% for predicting no change", "least_change_taken_as_resolved": "7%"}, "dielectric constant κ": {"bar": "missed, with an error in a change of 37% (45% among films), against a bar of 15% and 90% for predicting no change", "least_change_taken_as_resolved": "45%"}, "Tauc gap": {"bar": "missed, with an error in a change of 23%, against a bar of 9% and 39% for predicting no change", "least_change_taken_as_resolved": "26%"}, "mean bond length": {"bar": "missed, with an error in a change of 2.7% among films, against a bar of 2% and 22% for predicting no change", "least_change_taken_as_resolved": "4%"}, "mean coordination number": {"bar": "missed, with an error in a change of 13% (15% among films), against a bar of 10% and 69% for predicting no change", "least_change_taken_as_resolved": "17%"}}}, "caution": "Some of these results are doubtful; see the notes after them.", "atoms_in_the_cell": {"B": 10, "Mg": 5, "N": 34, "O": 23, "Si": 27}, "density_g_per_cm3": 2.643, "youngs_modulus_gpa": 149.817, "mean_coordination": 3.833, "mean_bond_length_angstrom": 1.719, "formation_energy_ev_per_atom": -1.702, "static_dielectric_constant": 6.411, "refractive_index": 1.796, "tauc_gap_ev": 4.979, "bulk_modulus_gpa": 101.795, "shear_modulus_gpa": 59.702, "electronic_dielectric_constant": 3.152, "hse06_gap_between_levels_at_gamma_ev": 4.487, "failures": [], "structure_from_the_learned_potential": {"cubic_cell_side_angstrom": 10.496, "positions_angstrom": {"B": [[5.112, 7.705, 3.109], [1.606, 7.129, 9.686], [9.061, 9.431, 1.385], [10.06, 0.494, 3.034], [8.33, 1.542, 7.216], [2.273, 1.274, 4.714], [7.263, 0.687, 0.763], [2.2, 2.578, 7.061], [2.54, 5.217, 0.601], [4.421, 10.211, 8.88]], "Mg": [[8.656, 9.161, 6.431], [0.824, 5.502, 3.087], [5.946, 2.85, 1.918], [4.413, 8.626, 6.292], [3.863, 2.685, 10.147]], "N": [[9.698, 1.863, 7.146], [10.31, 1.117, 4.349], [4.277, 6.839, 2.336], [5.334, 6.331, 9.1], [4.881, 8.503, 0.236], [2.466, 6.753, 0.318], [2.979, 5.392, 7.349], [1.72, 1.994, 5.854], [6.792, 2.655, 4.024], [9.36, 7.022, 3.271], [0.917, 10.274, 7.13], [3.305, 9.487, 1.779], [4.204, 0.608, 9.853], [2.574, 4.664, 1.994], [1.346, 3.328, 7.96], [9.658, 9.657, 2.683], [2.564, 5.775, 4.459], [2.505, 7.984, 6.256], [2.647, 4.314, 10.041], [6.929, 8.276, 5.733], [4.515, 8.648, 4.087], [8.575, 0.149, 0.647], [10.432, 1.501, 2.003], [4.775, 9.161, 8.144], [4.632, 4.135, 3.278], [4.886, 6.544, 6.313], [6.551, 7.896, 3.043], [9.607, 2.566, 9.836], [10.332, 8.794, 5.311], [6.843, 5.59, 4.466], [5.232, 3.994, 8.249], [2.408, 10.365, 4.653], [9.037, 8.165, 0.704], [7.534, 4.455, 9.524]], "O": [[5.094, 3.944, 5.78], [9.421, 9.171, 8.504], [3.489, 2.343, 7.443], [7.448, 5.917, 7.082], [0.072, 5.764, 1.23], [0.506, 0.327, 9.906], [7.522, 1.985, 8.238], [5.328, 4.041, 0.472], [7.888, 0.735, 6.166], [1.497, 8.279, 3.279], [1.054, 6.154, 8.894], [6.114, 0.158, 1.293], [5.601, 1.557, 6.316], [7.122, 2.058, 0.374], [7.081, 8.497, 9.177], [2.228, 2.231, 3.514], [0.009, 3.91, 3.681], [1.378, 8.469, 9.338], [7.826, 5.851, 1.757], [9.494, 4.412, 7.824], [4.031, 2.093, 1.625], [6.518, 0.048, 4.176], [8.942, 6.674, 9.065]], "Si": [[0.273, 1.1, 6.063], [5.95, 4.067, 4.401], [4.944, 2.891, 6.99], [3.562, 5.532, 3.158], [9.308, 6.618, 1.53], [8.336, 5.389, 8.331], [4.619, 5.563, 7.707], [7.933, 2.815, 9.636], [0.523, 9.698, 8.713], [3.342, 3.184, 2.558], [1.402, 9.139, 5.904], [7.62, 6.536, 3.24], [8.596, 8.157, 9.548], [4.598, 10.135, 0.76], [2.904, 9.241, 3.428], [6.701, 1.367, 5.092], [6.55, 6.594, 5.889], [3.585, 7.803, 1.084], [9.986, 1.209, 0.353], [0.407, 2.46, 3.372], [5.858, 4.765, 9.673], [10.24, 3.036, 8.262], [5.514, 8.037, 9.256], [10.329, 8.393, 3.695], [6.277, 8.974, 4.334], [2.992, 6.409, 5.936], [1.984, 4.821, 8.6]]}}, "structure_relaxed_by_dft": {"cubic_cell_side_angstrom": 10.48, "positions_angstrom": {"B": [[5.109, 7.699, 3.09], [1.601, 7.107, 9.673], [9.045, 9.418, 1.384], [10.032, 0.495, 3.039], [8.315, 1.529, 7.226], [2.267, 1.278, 4.72], [7.25, 0.682, 0.763], [2.196, 2.57, 7.055], [2.539, 5.203, 0.602], [4.42, 10.218, 8.847]], "Mg": [[8.628, 9.142, 6.427], [0.822, 5.497, 3.076], [5.946, 2.836, 1.92], [4.403, 8.602, 6.275], [3.898, 2.687, 10.136]], "N": [[9.68, 1.845, 7.152], [10.295, 1.122, 4.344], [4.273, 6.824, 2.33], [5.315, 6.331, 9.082], [4.858, 8.502, 0.225], [2.46, 6.739, 0.318], [2.972, 5.362, 7.33], [1.71, 2.011, 5.843], [6.79, 2.649, 4.015], [9.345, 7.009, 3.259], [0.945, 10.263, 7.134], [3.301, 9.481, 1.787], [4.213, 0.621, 9.834], [2.563, 4.649, 1.991], [1.343, 3.305, 7.963], [9.631, 9.644, 2.687], [2.555, 5.757, 4.45], [2.498, 7.958, 6.24], [2.668, 4.302, 10.027], [6.923, 8.252, 5.717], [4.506, 8.631, 4.081], [8.562, 0.151, 0.644], [10.412, 1.508, 2.003], [4.762, 9.157, 8.117], [4.624, 4.118, 3.278], [4.872, 6.532, 6.305], [6.549, 7.896, 3.023], [9.591, 2.575, 9.832], [10.309, 8.79, 5.314], [6.818, 5.59, 4.439], [5.231, 3.988, 8.245], [2.408, 10.356, 4.661], [9.029, 8.154, 0.695], [7.527, 4.471, 9.515]], "O": [[5.111, 3.943, 5.778], [9.409, 9.184, 8.494], [3.492, 2.333, 7.428], [7.428, 5.885, 7.059], [0.074, 5.741, 1.214], [0.514, 0.33, 9.901], [7.501, 1.984, 8.242], [5.331, 4.032, 0.48], [7.879, 0.716, 6.167], [1.491, 8.268, 3.281], [1.05, 6.126, 8.883], [6.099, 0.16, 1.306], [5.595, 1.548, 6.298], [7.109, 2.063, 0.387], [7.067, 8.492, 9.164], [2.22, 2.228, 3.506], [10.472, 3.92, 3.676], [1.373, 8.448, 9.327], [7.81, 5.844, 1.733], [9.475, 4.398, 7.795], [4.034, 2.075, 1.628], [6.515, 0.045, 4.168], [8.936, 6.685, 9.012]], "Si": [[0.273, 1.094, 6.066], [5.947, 4.06, 4.389], [4.947, 2.884, 6.983], [3.555, 5.517, 3.153], [9.296, 6.604, 1.512], [8.328, 5.384, 8.309], [4.608, 5.547, 7.696], [7.914, 2.826, 9.637], [0.535, 9.69, 8.705], [3.338, 3.173, 2.553], [1.401, 9.118, 5.907], [7.609, 6.534, 3.221], [8.585, 8.159, 9.526], [4.582, 10.135, 0.763], [2.897, 9.231, 3.435], [6.708, 1.361, 5.083], [6.536, 6.578, 5.874], [3.572, 7.794, 1.081], [9.969, 1.214, 0.355], [0.387, 2.465, 3.37], [5.852, 4.773, 9.666], [10.223, 3.029, 8.256], [5.496, 8.039, 9.232], [10.308, 8.385, 3.696], [6.269, 8.958, 4.323], [2.988, 6.385, 5.928], [1.987, 4.795, 8.588]]}}, "notes_on_the_results": {"known_limit": "Over the 6 cells of amorphous Si₆₅B₂₅Mg₁₀ oxynitride with 59% N, 6 of the 63 B atoms have only two neighbours. The learned potential's fast quench often leaves such atoms, so boron's coordination here, and the properties that depend on it, needn't be a real glass's."}, "run_times": ["melt and quench on the learned potential PET-MAD-S 1.6 (with VASP's single points, to correct its pressure), 6 runs (97 to 102 atoms): 5,933 to 6,905 s each on 4 vCPUs (AMD EPYC).", "r²SCAN+rVV10 relaxation in VASP, 6 runs (97 to 102 atoms): 182 to 681 s each on 16 vCPUs (AMD EPYC, Intel Xeon).", "r²SCAN response to a field in VASP, 4 runs (97 to 102 atoms): 558 to 698 s each on 16 vCPUs (AMD EPYC, Intel Xeon).", "r²SCAN+rVV10 force constants in VASP, 4 runs (97 to 102 atoms): 345 to 783 s each on 16 vCPUs (AMD EPYC, Intel Xeon).", "r²SCAN+rVV10 elastic constants in VASP, 6 runs (97 to 102 atoms): 551 to 1,126 s each on 16 vCPUs (AMD EPYC, Intel Xeon).", "HSE06 levels in VASP, 4 runs (97 to 102 atoms): 68 to 148 s each on 16 vCPUs (AMD EPYC, Intel Xeon).", "r²SCAN optical spectrum in VASP, 4 runs (97 to 102 atoms): 353 to 598 s each on 16 vCPUs (AMD EPYC, Intel Xeon)."]}